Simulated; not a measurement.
{"formula": "Ti2Ni2Ga", "space_group": "P4_2/mnm", "property": "electric field gradients and quadrupole couplings", "method": {"name": "r²SCAN", "program": "our DFT code", "known_error": "In our tests on 74 crystals, 83 quadrupole couplings of various elements lay typically 10% from the measured ones, and within 25% four times in five, though small ones can be far off."}, "notes": ["The gradients are for atoms at rest. Vzz is the tensor's principal value of largest size. A coupling is the size of eQVzz/h, for the isotope's tabulated quadrupole moment Q (Stone, IAEA, INDC(NDS)-0833, 2021). A site's number counts its element's sites in the structure's order.", "The gradient at Ni is less sure than the known error says. In our repeats of gradients over 0.3 × 10²¹ V/m² that passed our other checks, our DFT code's and VASP's sizes differed by over a quarter at 17 of 48 sites of Ni and 12 of 44 of Ir, against 4% of all others."], "caution": "Some of these results are doubtful; see the notes after them.", "values": {"sites": {"Ti1": {"Vzz_1e21_V_per_m2": 3.21, "asymmetry": 0.58, "isotope": "49Ti", "quadrupole_coupling_size_MHz": 19.2, "highest_NQR_line_MHz": 3.96}, "Ti2": {"Vzz_1e21_V_per_m2": 3.98, "asymmetry": 0.85, "isotope": "49Ti", "quadrupole_coupling_size_MHz": 23.7, "highest_NQR_line_MHz": 4.69}, "Ni": {"Vzz_1e21_V_per_m2": 2.82, "asymmetry": 0.6, "isotope": "61Ni", "quadrupole_coupling_size_MHz": 11.0, "highest_NQR_line_MHz": 5.83}, "Ga": {"Vzz_1e21_V_per_m2": 7.16, "asymmetry": 0.0, "Vzz_axis": "along c", "isotope": "69Ga", "quadrupole_coupling_size_MHz": 29.6, "highest_NQR_line_MHz": 14.8}}}, "structure": {"cell": {"a": 6.648, "c": 6.168}, "sites": [["Ti", "4f", 0.1559, 0.1559, 0], ["Ti", "4g", 0.3139, 0.6861, 0], ["Ni", "8j", 0.3712, 0.3712, 0.2164], ["Ga", "4d", 0, 0.5, 0.25]], "relaxed_in": "r²SCAN", "starting_structure": "a guess, made by putting other elements into another crystal's structure, and relaxing or resizing it with learned potentials"}, "ground_state": {"method": "r²SCAN", "program": "our DFT code", "energy_above_hull_meV_per_atom": 0, "magnetic_order": "none"}, "notes_on_the_results": {"notes": ["By Löwdin's projections, Ga's p orbital along the axis of Vzz holds 0.78 electrons, and the two across it 1.00 each on average. These counts move charge from anions to cations, so they compare only between sites with like neighbours, and to about 0.03 electron. In our tests such counts followed large changes of a gradient, but not always those of about 10%.", "At Ti1, Ti2 and Ni, a coarser mesh of k-points may change the gradient by up to a quarter, or by 0.04 × 10²¹ V/m² where it is small.", "Where the asymmetry is near 1, Vzz's sign and axis say little."]}, "run_times": {"this_property": ["Our DFT code, r²SCAN single point with electric field gradients, 2 runs (20 atoms): 22 s (320 k-points) and 43 s (686 k-points) on 16 vCPUs (Intel Xeon).", "Our DFT code, r²SCAN single point (20 atoms, 320 k-points): 18 s on 16 vCPUs (AMD EPYC).", "Together these used 22 vCPU-minutes."]}}